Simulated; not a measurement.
{"formula": "PdSn2", "space_group": "I4_1/acd", "property": "surface energy and work function", "of": {"face": "(1 0 1)", "terminations": ["Sn, with 2 Sn at 0.21 Å beneath it as cut", "Pd, with Pd at 0.74 Å beneath it as cut"]}, "method": {"name": "r²SCAN on a slab", "program": "dft", "known_error": "In our r²SCAN tests, work functions were 0.2 eV too low on average and up to 0.7 (37 faces of 16 crystals), and five elements' mean surface energies within 21% of measurement; compounds' are untested."}, "notes": ["The surface stress is rough: in our test on one face of a metal, it went from 0.8 to 1.9 N/m with the mesh and the thickness.", "The cut breaks 19.3 Pd–Sn (2.83 to 2.85 Å) and 15.7 Sn–Sn (2.94 to 3.48 Å) bonds per nm², for the two new faces together.", "The slab's two sides differ, so its energy and stress are their means, and any pair of numbers is in the order of the terminations.", "The slab is bare and stoichiometric. A learned potential (PET-OMat) chose its cut and starting positions, from which r²SCAN relaxed it, with its middle held. A reconstruction may have been missed, and no other thickness was tried.", "The values leave out spin–orbit coupling.", "The remaining notes are on the crystal's structure and ground state.", "A real form can lie above another if it is made at high pressure or temperature. DFT can also misrank two forms, as r²SCAN puts rutile above anatase, and hcp Co above bcc."], "caution": "Some of these results are doubtful; see the notes after them.", "structure": {"origin_choice": 2, "cell": {"a": 6.531, "c": 24.566}, "sites": [["Pd", "16d", 0, 0.25, 0.3166], ["Sn", "16e", 0.2508, 0, 0.25], ["Sn", "16f", 0.159, 0.409, 0.125]], "relaxed_in": "r²SCAN", "starting_structure": "a measured one from the Crystallography Open Database", "slab": {"atoms": 48, "thickness_A": 12.6, "surface_cell": {"a": 6.53, "b": 13.12, "gamma": 104.4}}}, "values": {"mean_surface_energy_J_per_m2": 0.73, "work_function_eV": [4.41, 4.43], "mean_tensile_surface_stress_averaged_over_directions_N_per_m": 0.7, "outer_atoms_move_out_from_slab_middle_A": [{"Sn": -0.07}, {"Pd": -0.55}]}, "ground_state": {"method": "r²SCAN", "program": "dft", "energy_above_hull_meV_per_atom": 7, "magnetic_order": "none"}, "notes_on_the_results": {"notes": ["Another cut of this face gives 0.7 J/m², as the mean of its two sides.", "Another cut of this face, which the learned potential puts about as low or lower, wasn't calculated to the end or failed a check.", "The remaining notes are on the crystal's structure and ground state.", "The crystal lies 7 meV per atom above another structure of this formula, one built by analogy with a form of PtSn₂, in space group Fm-3m."]}, "run_times": {"this_property": ["The learned potential PET-OMat, first guess at the structure, which DFT may not use (24 atoms): 9 s on 4 vCPUs (AMD EPYC).", "The learned potential PET-OMat, screening and relaxations of candidate slabs, 4 runs: from 52 s (at most 112 atoms, 1 face) to 5.7 min (at most 112 atoms, 12 faces) on 16 vCPUs (AMD EPYC), summing to 12 min.", "r²SCAN relaxation in a fixed cell, 6 runs (cell with vacuum): from 39 s (24 atoms, 36 k-points, 4 steps) to 5.4 min (96 atoms, 9 k-points, 9 steps) on 16 vCPUs (AMD EPYC), summing to 16 min.", "r²SCAN single point, 10 runs: from 35 s (24 atoms, 81 k-points, cell with vacuum) to 5.2 min (96 atoms, 25 k-points, cell with vacuum) on 16 vCPUs (AMD EPYC), summing to 25 min.", "Together these used 14 vCPU-hours.", "These runs were for 6 cuts of its faces together."]}}